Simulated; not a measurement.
{"formula": "Ho2Te3", "space_group": "Fddd", "property": "Bader charges", "method": {"name": "r²SCAN+rVV10, with Bader's analysis of the density", "program": "our DFT code", "known_error": "In our tests on ten compounds of lanthanides with 4f in the core, our DFT code's charge on the lanthanide was 0.03 to 0.08 e higher than VASP's, and no other element's differed by more."}, "notes": ["A Bader charge is not an oxidation state: in a salt it's usually smaller, and in an alloy it also counts how the atoms share the space.", "Our own script averages the atoms' charges, and gives any maximum of the density on a bond between two like atoms of a non-metal or metalloid to those atoms.", "The values leave out spin–orbit coupling.", "The remaining notes are on the crystal's structure and ground state.", "Ho is calculated as trivalent, with its 4f electrons held in the core, so their moment and levels are left out. Its PAW file is pslibrary's, regenerated with an added f projector that was set by agreement with VASP.", "Without spin–orbit coupling, a narrow gap in r²SCAN+rVV10 of a compound of Sb, Te, Hg or Tl can be too wide as well as too narrow.", "With spin–orbit coupling a gap in r²SCAN+rVV10 is usually too narrow, so it needn't be nearer the real one than the gap without.", "The ground state's values with spin–orbit coupling are our DFT code's without it, plus the changes that VASP finds in r²SCAN, since our DFT code can't add it with our PAW files that hold 4f electrons in the core."], "caution": "The crystal's structure or ground state is in some doubt; see the notes after the results.", "values": {"mean_charges_e": {"Ho": 1.77, "Te": -1.18}, "mean_basin_volumes_Å3": {"Ho": 17.1, "Te": 44.8}}, "structure": {"origin_choice": 2, "cell": {"a": 8.617, "b": 12.164, "c": 25.81}, "sites": [["Ho", "16g", 0.125, 0.125, 0.0421], ["Ho", "16g", 0.125, 0.125, 0.3754], ["Te", "16e", 0.3778, 0.125, 0.125], ["Te", "32h", 0.1245, 0.3758, 0.2082]], "relaxed_in": "r²SCAN+rVV10", "starting_structure": "a calculated one from the Materials Project"}, "ground_state": {"method": "r²SCAN+rVV10", "program": "our DFT code", "energy_above_hull_meV_per_atom": 0, "magnetic_order_without_4f_moments": "none"}, "notes_on_the_results": {"notes": ["The remaining notes are on the crystal's structure and ground state.", "Learned potentials relaxed some other structures of this formula and put them higher, and DFT didn't calculate them, so one may still be lower.", "The ground state's band edges weren't searched for again with spin–orbit coupling, so its gap with that may be too wide."]}, "run_times": {"this_property": ["Our DFT code, r²SCAN+rVV10 single point with Bader charges (20 atoms, 75 k-points): 25 s on 16 vCPUs (AMD EPYC)."]}}